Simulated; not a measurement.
{"formula": "KAgLa2Br8", "space_group": "P2/m", "property": "band gap", "method": {"name": "HSE06, without phonons or spin–orbit coupling, but for the values that name the coupling", "program": "dft", "known_error": "In our tests on 80 compounds of Cu or Ag, HSE06 missed the measured gap by 0.35 eV on average, and was usually too narrow."}, "structure": {"cell": {"a": 6.761, "b": 9.046, "c": 6.958, "beta": 93.05}, "sites": [["K", "1a", 0, 0, 0], ["Ag", "1b", 0, 0.5, 0], ["La", "2l", 0.5, 0.2574, 0.5], ["Br", "2m", 0.2628, 0, 0.6307], ["Br", "2n", 0.2545, 0.5, 0.6504], ["Br", "4o", 0.2517, 0.2767, 0.1506]], "relaxed_in": "r²SCAN+rVV10", "starting_structure": "a calculated one from the Alexandria database"}, "values": {"band_gap_eV": 3.8, "gap_type": "direct", "valence_top_at": "Γ", "conduction_bottom_at": "Γ", "least_direct_gap_eV": 3.8, "band_gap_with_spin_orbit_eV": 3.77}, "ground_state": {"method": "r²SCAN+rVV10", "program": "dft", "energy_above_hull_meV_per_atom": 109, "band_gap_eV": 2.95, "magnetic_order": "none"}, "notes_on_the_results": {"notes": ["The gap with spin–orbit coupling is HSE06's, less the 0.03 eV that the coupling takes from the gap in r²SCAN on this structure."]}, "run_times": {"this_property": ["HSE06 single point with band energies (12 atoms, 24 k-points, bands at 5 k-points): 27 s on 16 vCPUs (Intel Xeon).", "r²SCAN single point, 2 runs (12 atoms): 11 s (24 k-points) and 24 s (96 k-points) on 4 vCPUs (Intel Xeon).", "r²SCAN single point with band energies (12 atoms, 24 k-points, bands at 80 k-points): 11 s on 16 vCPUs (Intel Xeon).", "r²SCAN single point with band energies (12 atoms, 24 k-points, bands at 20 k-points): 30 s on 4 vCPUs (Intel Xeon).", "r²SCAN+SOC single point with band energies (12 atoms, 24 k-points, with a search for the band edges over many further k-points): 36 s on 16 vCPUs (Intel Xeon).", "Together these used 24 vCPU-minutes.", "Of these, the runs added for a study of the band edges with spin–orbit coupling (methods run: r²SCAN, r²SCAN+SOC) used 17 vCPU-minutes.", "A calculation may also rest on runs that weren't added for it."]}}